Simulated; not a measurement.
{"formula": "ScRuCuIn", "space_group": "Pmmm", "property": "Bader charges", "method": {"name": "r²SCAN, with Bader's analysis of the density", "program": "our DFT code", "known_error": "In our tests on over 100 crystals, our DFT code's and VASP's mean charges of an element differed by 0.01 e in the median, and by about 0.3 e at most, in perchlorates, where our DFT code's match a calculation with all the electrons."}, "notes": ["A Bader charge is not an oxidation state: in a salt it's usually smaller, and in an alloy it also counts how the atoms share the space.", "Our own script averages the atoms' charges, and gives any maximum of the density on a bond between two like atoms of a non-metal or metalloid to those atoms.", "Electrons between the atoms, as in an electride, count as an atom's unless the density has a maximum there."], "values": {"mean_charges_e": {"Sc": 1.53, "Ru": -1.11, "Cu": -0.57, "In": 0.15}, "mean_basin_volumes_Å3": {"Sc": 10.3, "Ru": 21.1, "Cu": 16.0, "In": 17.7}}, "structure": {"cell": {"a": 3.347, "b": 4.273, "c": 4.554}, "sites": [["Sc", "1a", 0, 0, 0], ["Ru", "1f", 0.5, 0.5, 0], ["Cu", "1d", 0.5, 0, 0.5], ["In", "1g", 0, 0.5, 0.5]], "relaxed_in": "r²SCAN", "starting_structure": "a calculated one from the Alexandria database"}, "ground_state": {"method": "r²SCAN", "program": "our DFT code", "energy_above_hull_meV_per_atom": 67, "magnetic_order": "none"}, "run_times": {"this_property": ["Our DFT code, r²SCAN single point with Bader charges (4 atoms, 3,080 k-points): 41 s on 4 vCPUs (Intel Xeon)."]}}